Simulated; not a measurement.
{"formula": "YCuSnS3", "space_group": "Cmcm", "property": "refractive index and optical absorption", "method": {"name": "r²SCAN by independent particles, moved to HSE06's gap, without excitons, local fields, phonons or spin–orbit coupling", "program": "dft", "known_error": "In our tests on 54 crystals with direct gaps over 1.2 eV, it missed the refractive index measured below the gap by 3% on average, while Abbe numbers were about a quarter too high, and absorption near the edge was often only half the measured."}, "notes": ["The onsets share the error of HSE06's gap. In our tests on 80 compounds of Cu or Ag, HSE06 missed the measured gap by 0.35 eV on average, and was usually too narrow.", "Coordinates of k are in the reciprocal axes of the conventional cell.", "The remaining notes are on the crystal's structure and ground state.", "r²SCAN puts Cu's and Ag's filled d levels too high, so such a compound's gap is typically 0.6 to 1.1 eV too narrow, and can close."], "structure": {"cell": {"a": 3.881, "b": 12.822, "c": 10.235}, "sites": [["Y", "4a", 0, 0, 0], ["Cu", "4c", 0, 0.4719, 0.25], ["Sn", "4c", 0, 0.7569, 0.25], ["S", "4c", 0, 0.0794, 0.25], ["S", "8f", 0, 0.361, 0.0722]], "relaxed_in": "r²SCAN", "starting_structure": "a calculated one from the Open Quantum Materials Database"}, "values": {"refractive_index_at_long_wavelengths": 2.98, "electronic_permittivity": 8.87, "refractive_index_at_589_nm": 3.35, "refractive_index_at_589_nm_by_polarisation": {"along a": 3.49, "along b": 3.34, "along c": 3.22}, "birefringence_at_long_wavelengths": 0.199, "birefringence_at_589_nm": 0.269, "abbe_number": null, "onset_of_direct_absorption_at_1_per_μm_eV": 2.44, "onset_above_band_gap_eV": 0.4, "onset_of_direct_absorption_at_10_per_μm_eV": 2.94, "direct_absorption_at_589_nm_per_μm": 0, "efficiency_of_an_ideal_solar_cell_0.5_μm_thick_by_direct_absorption_percent": 10.9}, "ground_state": {"method": "r²SCAN", "program": "dft", "energy_above_hull_meV_per_atom": 50, "magnetic_order": "none"}, "notes_on_the_results": {"notes": ["Every transition is moved up by 0.53 eV, which makes the least direct gap 2.37 eV, as in HSE06. The band gap in HSE06 is 2.04 eV, and without phonons nothing is absorbed between the two.", "The transition across r²SCAN's least direct gap, at the zone-boundary point k = (0, 1, 0), is weak: its Kane energy 2|p|²/m is 0.39 eV, as a mean over polarisations (1.2 along a, 0.00 along b and 0.00 along c). The first transition at that point whose mean Kane energy is 1 eV or more lies 0.69 eV higher.", "Some polarisation reaches 1 per μm at 2.39 eV, and at 2.56 eV all of them do, a spread of 0.17 eV. By axis, it is first reached at 2.39 eV along a, 2.43 eV along b and 2.56 eV along c.", "Up to 9 eV, the mean ε₂, smoothed by 0.1 eV, has a peak of 19 at 3.9 eV.", "The mean index rises by 0.4251 from 656 to 486 nm, for an Abbe number of 5.5, which doesn't count, since the crystal absorbs at or near those wavelengths.", "Sunlight (AM1.5G) offers 13.7 mA/cm² above the band gap of 2.04 eV, of which a film 500 nm thick on a mirror, with no reflection at its front, absorbs 6.9 by direct transitions. With only the radiative loss of a perfect absorber with that gap, a film's efficiency would be 10.9%. With so indirect a gap a real film also absorbs with a phonon's help, as silicon does, and could be far more efficient."]}, "run_times": {"this_property": ["HSE06 single point (12 atoms, 96 k-points): 21 s on 16 vCPUs (AMD EPYC).", "r²SCAN single point with independent-particle optics (12 atoms, 80 k-points, 40-point k-mesh for the optics, 121 bands, k·p interpolation between the k-points): 62 s on 4 vCPUs (AMD EPYC).", "r²SCAN single point with independent-particle optics (12 atoms, 80 k-points, 1 k-point for the optics, 31 empty bands): 19 s on 4 vCPUs (AMD EPYC).", "Together these used 11 vCPU-minutes."]}}